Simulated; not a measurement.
{"step": "HCl* → Cl* + H*", "covered_by": "N*, 12 in the cell, or 9.7 a nm²", "face": "tetragonal MoSi₂(112)", "about": "Part of a network of reactions for the thermal atomic layer deposition of MoSi2 on itself. The slab was cut from the crystal at rev-vdW-DF2's lattice (a = 3.215, c = 7.867 Å), and is 8.3 Å thick, with its lowest 57% of atoms held and Si outermost. In rev-vdW-DF2 it had the lowest surface energy of 19 endings of 9 low-index faces that aren't polar, each in its smallest cell, at chemical potentials midway between those of the film's equilibria with its two neighbouring solids. In rev-vdW-DF2's tests of this slab with Cl, CO and an adatom, a finer k-mesh than the energies' moved an energy of adsorption by up to 0.02 eV (1.8%), a wider cell (where the site was the same) by 0.03 eV (2.3%), and more held layers by 0.09 eV (7.4%), where the percentages are of those energies' mean size. Its outer atoms shift off their symmetric places, in patterns that lie within 0.02 eV a cell of one another. The film is taken to be this form of the crystal, though it may grow in another, or be amorphous.", "method": "Plane-wave PAW DFT in our DFT code. rev-vdW-DF2 made the structures and vibrations, from starts that learned potentials proposed, and r²SCAN+rVV10, optB88-vdW and RPBE are single points on those structures. optB88-vdW is close kin to rev-vdW-DF2, so their agreement shows little. RPBE has no dispersion, so it binds large fragments too weakly, to the slab and to each other. A star marks what is adsorbed. Energies are electronic, with no zero-point energy unless they say so. PET-MAD ran with D3 dispersion. The slab is Mo24Si60, with its lowest 48 atoms held, in a cell of 1.24 nm² by 25 Å, with a dipole correction. Its k-mesh is 2×2 shifted for structures and 3×3 for energies, which are extrapolated from a Gaussian smearing of 0.2 eV. Each energy had a search for lower electronic states. rev-vdW-DF2's also tested for a magnet, and the other methods have spin only where it found one. In a bond or a structure the slab's atoms are marked (s) and the layer's (l), and z is from the slab's highest atom under the layer alone. Atoms count as bonded within 1.22 times the sum of their covalent radii plus 0.1 Å, and hollows of different stacking aren't told apart. Wavenumbers are with the slab held still, so by the reduced mass the stretch of a bond to one of its atoms is too low, by up to about half where that atom is much the lighter. The layer is held still too, so the stretch of a heavy atom's bond to one of its light atoms can be several times too low. The layer's copies are spectators, and whatever the equation names is added to them. Every structure has that same count, which stay whole on the slab but are arranged anew, and its energy is taken against the layer alone, as its own search arranged it, which needn't be the lowest way. What is added can squeeze the spectators into the rest of a small cell, which can cost more than on a wide face at this coverage. Only a metal atom that is added, bare or in a complex, may bond to spectators, and not if one of its ligands is their like. Any other bond to one counts as another species, and so as another step. Whether such a layer would form, or last at a process's temperature, isn't tested here. Each reactant and product is at its lowest found, in a cell of its own with the whole layer.", "the_layer_alone_in_rev-vdW-DF2": {"copies_by_their_bonds": {"N to 1 Mo and 2 Si": 8, "N to 3 Si": 2, "N to 1 Mo and 3 Si": 1, "N to 2 Mo and 2 Si": 1}, "it_rebuilds_the_face": "It moves atoms of the slab by up to about 1.6 Å."}, "search": "The learned potential PET-MAD began 18 scans and 40 guesses with the bonds half made, tried tops in 112 further arrangements of the spectators, and refined the lowest. DFT tried 2 of its lowest paths, and a lower one may exist. Moves between sites, of the spectators too, are taken to be faster than the step.", "known_errors": ["Against 15 barriers of small molecules on Ru, Rh, Ir and NiAl, derived from measurements (three are those of functionals that match molecular beams, one of them RPBE), the mean absolute error was 0.41 eV (46% of the mean size) in rev-vdW-DF2, 0.50 (55%) in r²SCAN+rVV10, 0.35 (39%) in optB88-vdW and 0.16 (18%) in RPBE. On average rev-vdW-DF2 put the 7 from the gas 0.56 eV (77%) too low, the 5 splittings on the surface 0.29 eV (31%) too low and the 3 recombinations 0.28 eV (22%) too high. In rev-vdW-DF2, 29 differences between them of over 0.2 eV (0.87 on average) were 58% off, and 86% had the right sign. So rev-vdW-DF2 missed our pass mark (0.2 eV and 25%, with differences under 50% off and 85% right in sign). RPBE met it. Trends between faces are barely tested. No measured case had a halogen, a precursor or a large ligand, or was on Mo or a silicide.", "That check is of clean faces. Among spectators only two values were checked, water's binding among O on Ru and CO's barrier to burning among O on Rh (with 0.44 of a layer, against the measured 0.5), and the mean absolute error was 0.18 eV (20% of the mean size) in rev-vdW-DF2, 0.33 (37%) in r²SCAN+rVV10, 0.18 (21%) in optB88-vdW and 0.27 (30%) in RPBE. These are too few for a pass.", "A lower arrangement may exist. A fragment that is no step's reactant has seldom had such a start.", "Of 161 random states and tops on covered faces, a search twice as long from another seed found one lower by over 0.1 eV for 29 (18%), by 1.12 eV at most, and only a higher one for 25. It found one for 1 of the 2 that had none.", "In 14 random cases with no spin in the narrower cells, VASP's r²SCAN+rVV10 gave the saddles' heights over their two ends within 0.008 eV of this program's on average (1.0% of their mean size), and 0.04 eV at worst."], "outcome": "The top is a saddle that was converged on DFT's forces, with a negative curvature along its mode. DFT relaxations from its two sides gave the structures before and after it. Those could stop at 0.05 eV/Å, so either may be a shelf and no true minimum.", "top_above_the_reactants_eV": {"covered": {"rev-vdW-DF2": 0.55, "r²SCAN+rVV10": 0.6, "optB88-vdW": 0.52, "RPBE": 0.71, "range": "0.19 eV, 32% of their mean size (0.08 eV without RPBE)"}, "clean": {"rev-vdW-DF2": 0.21, "r²SCAN+rVV10": 0.24, "optB88-vdW": 0.25, "RPBE": 0.28}}, "top_above_the_free_molecule_eV": {"covered": {"rev-vdW-DF2": 0.16, "r²SCAN+rVV10": 0.21, "optB88-vdW": 0.11, "RPBE": 0.73, "range": "0.62 eV, 205% of their mean size (0.10 eV without RPBE)", "signs": "agree"}, "clean": {"rev-vdW-DF2": -0.06, "r²SCAN+rVV10": -0.05, "optB88-vdW": -0.05, "RPBE": 0.29}}, "top_above_the_products_eV": {"covered": {"rev-vdW-DF2": 2.7, "r²SCAN+rVV10": 2.84, "optB88-vdW": 2.82, "RPBE": 2.61, "range": "0.23 eV, 8% of their mean size (0.14 eV without RPBE)"}, "clean": {"rev-vdW-DF2": 1.96, "r²SCAN+rVV10": 2.19, "optB88-vdW": 2.05, "RPBE": 2.02}}, "reaction_energy_eV": {"covered": {"rev-vdW-DF2": -2.15, "r²SCAN+rVV10": -2.24, "optB88-vdW": -2.3, "RPBE": -1.91, "range": "0.39 eV, 18% of their mean size (0.15 eV without RPBE)", "signs": "agree"}, "clean": {"rev-vdW-DF2": -1.75, "r²SCAN+rVV10": -1.94, "optB88-vdW": -1.8, "RPBE": -1.74}}, "rise_of_the_top_from_the_clean_face_eV": {"rev-vdW-DF2": 0.22, "r²SCAN+rVV10": 0.26, "optB88-vdW": 0.16, "RPBE": 0.44, "range": "0.28 eV, 104% of their mean size (0.10 eV without RPBE)", "signs": "agree"}, "rates": {"about": "By transition-state theory, at kT/h over the highest in free energy of the top and the two sides, with no tunnelling, diffusion or count of equivalent paths. Where two fragments meet, a constant is per site, and is to be multiplied by both coverages. The adsorbate's atoms vibrate harmonically on a rigid slab, with imaginary modes and those under 50 cm⁻¹ raised to that, which understates the entropy of what is loosely bound. They leave out the layer's own vibrations and the entropy of its arrangements.", "°C": [200, 300, 400], "forward": {"rev-vdW-DF2_zero_point_change_to_the_top_eV": -0.11, "rev-vdW-DF2_prefactor_over_the_top_at_300_°C_per_s": "4.1e+12", "log10_rate_constant_per_s": {"rev-vdW-DF2": [8.0, 8.8, 9.5], "r²SCAN+rVV10": [7.4, 8.4, 9.1], "optB88-vdW": [8.2, 9.1, 9.7], "RPBE": [6.2, 7.4, 8.2], "range": [2.0, 1.7, 1.5], "range_without_RPBE": [0.8, 0.7, 0.6]}}, "backward": {"rev-vdW-DF2_zero_point_change_to_the_top_eV": -0.15, "rev-vdW-DF2_prefactor_over_the_top_at_300_°C_per_s": "3.4e+13", "log10_rate_constant_per_s": {"rev-vdW-DF2": [-13.8, -8.9, -5.5], "r²SCAN+rVV10": [-15.3, -10.2, -6.6], "optB88-vdW": [-15.1, -10.0, -6.4], "RPBE": [-12.9, -8.2, -4.9], "range": [2.4, 2.0, 1.7], "range_without_RPBE": [1.5, 1.3, 1.1]}}, "from_the_gas": {"about": "Of an ideal gas that is trapped at every collision, and then either leaves or takes this step, on 15 sites a nm². It assumes a free way to where the path begins, which may be a ready hole in the layer, so the real chance may be orders of magnitude lower.", "collisions_per_site_and_s_at_10_Pa": [13000.0, 12000.0, 11000.0], "log10_chance_per_collision_if_the_way_in_is_free": {"rev-vdW-DF2": [-3.2, -2.9, -2.7], "r²SCAN+rVV10": [-3.7, -3.3, -3.0], "optB88-vdW": [-2.6, -2.4, -2.3], "RPBE": [-9.2, -7.9, -6.9], "range": [6.6, 5.5, 4.6], "range_without_RPBE": [1.1, 0.9, 0.7]}}}, "in_rev-vdW-DF2": {"apart": {"HCl*": "it lies clear of the slab", "Cl*": "Cl to 1 Si", "H*": "H to 1 Si"}, "along_the_path": {"before": {"eV_against_the_top_on_the_structures_mesh": -0.18, "parting_Cl1–H2_Å": 1.31, "bonded": "it lies clear of the slab"}, "top": {"eV_against_the_top_on_the_structures_mesh": 0.0, "parting_Cl1–H2_Å": 1.49, "bonded": "Cl to 1 Si"}, "after": {"eV_against_the_top_on_the_structures_mesh": -1.32, "parting_Cl1–H2_Å": 2.67, "bonded": "Cl to 1 Si; H to 1 Mo and 1 Si"}}, "at_the_top": {"bonds_to_the_slab_Å": {"Cl1–Si(s)": [2.53]}, "own_bonds_Å": {"Cl1–H2": 1.49}, "bader_charge_e": -0.27, "bader_charges_e": {"Cl1": -0.44, "H2": 0.17}, "work_function_eV": {"the_layer_alone": 5.07, "with_it": 5.18}, "wavenumbers_cm-1": "533i 60 98 252 312 988", "to_the_nearest_spectators_Å": ["H2–N(l) 2.83", "Cl1–N(l) 3.29", "Cl1–N(l) 3.33"], "structure_Å": "Cl1 0.00 0.00 1.88; H2 0.66 0.26 0.57; Si(s) -1.13 -0.50 -0.32; N(l) 3.45 0.37 0.07; N(l) -2.74 0.23 0.07; N(l) -1.24 -2.20 -0.30"}}, "doubts": ["Some of these results are doubtful; see the notes after them."], "notes_on_the_results": {"doubts": ["HCl*, with the layer, moves an atom of the slab by about 1.6 Å, so it doesn't simply lie on the face as that was cut.", "In rev-vdW-DF2 3 of 5 starts of HCl* didn't stay as they were. The lowest of those became Cl* + H*, 1.84 eV below the given state, which may be short-lived.", "Cl*, with the layer, moves an atom of the slab by about 1.57 Å, so it doesn't simply lie on the face as that was cut.", "H*, with the layer, moves an atom of the slab by about 1.69 Å, so it doesn't simply lie on the face as that was cut.", "The top, with the layer, moves an atom of the slab by about 1.59 Å, so it doesn't simply lie on the face as that was cut."]}, "run_times": ["a search for a fragment's layers with the learned potential PET-MAD (102 atoms): 1,936 s on 16 vCPUs (AMD EPYC).", "anneals by molecular dynamics, and relaxations with a learned potential, and not DFT (96 atoms): 38 s on one shared H100.", "relaxations with a learned potential, and not DFT (96 atoms): 2 s on one shared H100.", "rev-vdW-DF2 relaxation of a slab in our DFT code, 5 runs (96 atoms): 94 to 144 s each on 16 vCPUs (AMD EPYC, Intel Xeon).", "rev-vdW-DF2 single point on a slab in our DFT code, with a search for lower electronic states, 4 runs (96 to 98 atoms): 29 to 332 s each on 16 vCPUs (AMD EPYC).", "a search for a fragment's poses with the learned potential PET-MAD (86 atoms): 168 s on 16 vCPUs (AMD EPYC).", "a search for a step's saddles with the learned potential PET-MAD, 2 runs (86 to 98 atoms): 1,138 to 4,081 s each on 16 vCPUs (AMD EPYC, Intel Xeon).", "a search for a fragment's poses among spectators with the learned potential PET-MAD (98 atoms): 601 s on 16 vCPUs (AMD EPYC).", "rev-vdW-DF2 search for a saddle and its ends in our DFT code, with the learned potential PET-MAD choosing the steps (98 atoms): 1,992 s on 16 vCPUs (Intel Xeon).", "r²SCAN+rVV10 single point on a slab in our DFT code, with a search for lower electronic states, 2 runs (96 to 98 atoms): 237 to 255 s each on 16 vCPUs (Intel Xeon).", "optB88-vdW single point on a slab in our DFT code, with a search for lower electronic states, 2 runs (96 to 98 atoms): 47 to 136 s each on 16 vCPUs (AMD EPYC, Intel Xeon).", "RPBE single point on a slab in our DFT code, with a search for lower electronic states, 2 runs (96 to 98 atoms): 48 to 49 s each on 16 vCPUs (AMD EPYC).", "rev-vdW-DF2 force constants of an adsorbate by finite differences in our DFT code (98 atoms): 921 s on 16 vCPUs (Intel Xeon)."]}